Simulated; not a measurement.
{"step": "CCHCHCO* → CCCHCO* + H*", "face": "W(110)", "about": "Part of a network of reactions for the thermal atomic layer deposition of W on itself. The slab was cut from the crystal at rev-vdW-DF2's lattice (a = 3.172 Å), and is 6.7 Å thick, with its lowest 50% of atoms held. In rev-vdW-DF2's tests of this slab with Cl, CO and an adatom, a finer k-mesh than the energies' moved an energy of adsorption by up to 0.04 eV (2.1%), a wider cell (where the site was the same) by 0.010 eV (0.5%), and more held layers by 0.02 eV (0.8%), where the percentages are of those energies' mean size.", "method": "Plane-wave PAW DFT in our DFT code. rev-vdW-DF2 made the structures and vibrations, from starts that learned potentials proposed, and r²SCAN+rVV10, optB88-vdW and RPBE are single points on those structures. optB88-vdW is close kin to rev-vdW-DF2, so their agreement shows little, and RPBE has no dispersion, so it binds large fragments too weakly. A star marks what is adsorbed. Each fragment is alone in its cell on a clean face, where a film that grows is crowded and rough. Energies are electronic, with no zero-point energy unless they say so. The slab is W64, with its lowest 32 atoms held, in a cell of 1.14 nm² by 22.5 Å, with a dipole correction. Its k-mesh is 3×3 for structures and 3×3 for energies, which are extrapolated from a Gaussian smearing of 0.2 eV. Each energy had a search for lower electronic states. rev-vdW-DF2's also tested for a magnet, and the other methods have spin only where it found one. Wavenumbers are with the slab held still, so by the reduced mass the stretch of a bond to one of its atoms is too low, by up to about half where that atom is much the lighter. Reactants and products are each at their lowest found, and apart, from runs that aren't among those timed here. Atoms count as bonded within 1.22 times the sum of their covalent radii plus 0.1 Å, and hollows of different stacking aren't told apart.", "search": "The learned potential PET-MAD began 18 scans and 40 guesses with the bonds half made, and refined the lowest, which it also tried at 24 other places. Another learned potential climbed from 32 copies of the lowest tops. DFT tried 2 of the lowest paths, and a lower one may exist. Moves between sites and conformers are taken to be faster than the step. One calculator jumped between all these structures, which is the likely cause of any warning on its trajectory's energy.", "known_errors": ["Against 15 barriers of small molecules on Ru, Rh, Ir and NiAl, derived from measurements (three are those of functionals that match molecular beams, one of them RPBE), the mean absolute error was 0.41 eV (46% of the mean size) in rev-vdW-DF2, 0.50 (55%) in r²SCAN+rVV10, 0.35 (39%) in optB88-vdW and 0.16 (18%) in RPBE. On average rev-vdW-DF2 put the 7 from the gas 0.56 eV (77%) too low, the 5 splittings on the surface 0.29 eV (31%) too low and the 3 recombinations 0.28 eV (22%) too high. In rev-vdW-DF2, 29 differences between them of over 0.2 eV (0.87 on average) were 58% off, and 86% had the right sign. So rev-vdW-DF2 missed our pass mark (0.2 eV and 25%, with differences under 50% off and 85% right in sign). RPBE met it. Trends between faces are barely tested. No measured case had a halogen, a precursor or a large ligand, or was on Mo or a silicide.", "A random 162 steps were searched again on PET-MAD alone, about three times as hard and from another seed. In rev-vdW-DF2 its top was over 0.1 eV lower (about 14% of a typical barrier) in 24, and that much higher in 11. Only 10 of the lower ones were converged saddles that lead to the products, and those were at most 0.5 eV lower.", "As a test of the program alone, VASP made r²SCAN+rVV10 single points on the same structures for 1099 steps of smaller fragments without spin. Its barriers differed from our DFT code's by a mean 0.004 eV (0.6% of their mean size), and by at most 0.03."], "outcome": "The top is a saddle that was converged on DFT's forces, with a negative curvature along its mode. DFT relaxations from its two sides gave the structures before and after it. Those could stop at 0.05 eV/Å, so either may be a shelf and no true minimum.", "top_above_the_reactants_eV": {"rev-vdW-DF2": 1.19, "r²SCAN+rVV10": 1.24, "optB88-vdW": 1.26, "RPBE": 1.16, "range": "0.10 eV, 8% of their mean size (0.07 eV without RPBE)"}, "reaction_energy_eV": {"rev-vdW-DF2": 0.02, "r²SCAN+rVV10": -0.04, "optB88-vdW": 0.11, "RPBE": -0.01, "range": "0.15 eV, of values near zero (0.15 eV without RPBE)", "signs": "differ"}, "rates": {"about": "By transition-state theory, at kT/h over the highest in free energy of the top and the two sides, with no tunnelling, diffusion or count of equivalent paths. Where two fragments meet, a constant is per site, and is to be multiplied by both coverages. The adsorbate's atoms vibrate harmonically on a rigid slab, with imaginary modes and those under 50 cm⁻¹ raised to that, which understates the entropy of what is loosely bound.", "°C": [200, 300, 400], "forward": {"rev-vdW-DF2_zero_point_change_to_the_top_eV": -0.17, "rev-vdW-DF2_prefactor_over_the_top_at_300_°C_per_s": "9.5e+12", "log10_rate_constant_per_s": {"rev-vdW-DF2": [1.9, 3.9, 5.3], "r²SCAN+rVV10": [1.5, 3.5, 5.0], "optB88-vdW": [1.3, 3.4, 4.9], "RPBE": [2.3, 4.2, 5.6], "range": [1.0, 0.8, 0.7], "range_without_RPBE": [0.6, 0.5, 0.4]}}, "backward": {"rev-vdW-DF2_zero_point_change_to_the_top_eV": -0.01, "rev-vdW-DF2_prefactor_over_the_top_at_300_°C_per_s": "9.5e+12", "log10_rate_constant_per_s": {"rev-vdW-DF2": [0.5, 2.7, 4.3], "r²SCAN+rVV10": [-0.7, 1.8, 3.5], "optB88-vdW": [0.8, 2.9, 4.5], "RPBE": [0.5, 2.7, 4.3], "range": [1.5, 1.1, 1.0], "range_without_RPBE": [1.5, 1.1, 1.0]}}}, "in_rev-vdW-DF2": {"apart": {"CCHCHCO*": "C to 3 W (×2); C to 1 W (×2); O to 2 W", "CCCHCO*": "C to 3 W (×3); C to 1 W; O to 1 W", "H*": "H to 3 W"}, "along_the_path": {"before": {"eV_against_the_top_on_the_structures_mesh": -0.4, "parting_C2–H3_Å": 1.13, "bonded": "C to 3 W (×2); C to 2 W; C to 1 W; O to 1 W"}, "top": {"eV_against_the_top_on_the_structures_mesh": 0.0, "parting_C2–H3_Å": 1.47, "bonded": "C to 3 W (×2); C to 2 W; H to 1 W; C to 1 W; O to 1 W"}, "after": {"eV_against_the_top_on_the_structures_mesh": -0.61, "parting_C2–H3_Å": 2.32, "bonded": "C to 3 W (×2); C to 2 W; H to 3 W; C to 1 W; O to 1 W"}}, "at_the_top": {"bonds_to_the_slab_Å": {"C1–W(s)": [1.99, 2.28, 2.44], "C2–W(s)": [2.26, 2.27], "H3–W(s)": [1.87], "C4–W(s)": [2.33], "C6–W(s)": [2.13, 2.43, 2.55], "O7–W(s)": [2.01]}, "own_bonds_Å": {"C1–C2": 1.37, "C2–C4": 1.44, "C4–H5": 1.09, "C4–C6": 1.43, "C6–O7": 1.36}, "bader_charge_e": -2.15, "bader_charges_e": {"C1": -0.72, "C2": -0.36, "H3": -0.11, "C4": -0.12, "H5": 0.08, "C6": 0.13, "O7": -1.05}, "work_function_eV": {"clean": 5.02, "with_it": 4.93}, "d_band_centre_of_the_bonded_atoms_when_clean_eV": 0.0, "largest_move_of_a_slab_atom_Å": 0.16, "wavenumbers_cm-1": "944i 174 227 289 301 395 432 448 471 530 587 596 685 787 1045 1067 1147 1296 1445 1588 3050", "structure_Å": "C1 0.00 0.00 1.48; C2 -1.17 -0.59 1.88; H3 -2.48 0.05 1.64; C4 -1.41 -1.94 2.31; H5 -0.80 -2.37 3.10; C6 -2.51 -2.63 1.71; O7 -2.72 -3.93 2.07; W(s) -0.66 -1.91 0.11; W(s) -1.67 0.72 0.10; W(s) 1.16 0.74 0.04; W(s) -2.52 -4.50 0.15; W(s) -3.53 -1.85 0.01"}}, "run_times": ["a search for a fragment's poses with the learned potential PET-MAD (71 atoms): 319 s on 16 vCPUs (Intel Xeon).", "a search for a step's saddles with the learned potential PET-MAD (71 atoms): 225 s on 16 vCPUs (AMD EPYC).", "rev-vdW-DF2 search for a saddle and its ends in our DFT code, with the learned potential PET-MAD choosing the steps (71 atoms): 3,093 s on 16 vCPUs (Intel Xeon).", "rev-vdW-DF2 relaxation of a slab in our DFT code (64 atoms): 78 s on 16 vCPUs (Intel Xeon).", "rev-vdW-DF2 single point on a slab in our DFT code, with a search for lower electronic states, 3 runs (64 to 71 atoms): 35 to 337 s each on 16 vCPUs (AMD EPYC).", "r²SCAN+rVV10 single point on a slab in our DFT code, with a search for lower electronic states, 2 runs (64 to 71 atoms): 196 to 455 s each on 16 vCPUs (Intel Xeon).", "optB88-vdW single point on a slab in our DFT code, with a search for lower electronic states, 2 runs (64 to 71 atoms): 71 to 75 s each on 16 vCPUs (AMD EPYC).", "RPBE single point on a slab in our DFT code, with a search for lower electronic states, 2 runs (64 to 71 atoms): 36 to 42 s each on 16 vCPUs (AMD EPYC).", "searches for saddles and their ends with a learned potential, and not DFT (71 atoms): 15 s on one shared H100.", "rev-vdW-DF2 force constants of an adsorbate by finite differences in our DFT code, 2 runs (71 atoms): 466 to 1,145 s each on 16 vCPUs (AMD EPYC, Intel Xeon)."]}